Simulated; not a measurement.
{"material": "amorphous Zr₀.₉Ta₀.₁O₂.₀₅ on AlGaAs₂", "family": "amorphous insulators on silicon, germanium and other cubic channels", "design": {"channel": "AlGaAs2", "host": "Zr", "guest": "Ta", "share": 0.1, "nitrogen": 0}, "what": "one periodic stack of amorphous Zr₀.₉Ta₀.₁O₂.₀₅ and AlGaAs₂(001), with two interfaces", "formula": "Al24Ga24Ta4Zr37As40O96", "method": "A stack is periodic, with two abrupt interfaces on AlGaAs₂(001), and has no native oxide, interlayer, hydrogen or fixed charge. Both of the channel's faces end in Al and Ga. The insulator has just enough extra anions to take the electrons of the faces' cut bonds. The channel is an unstrained, ordered cell of eight atoms, and not a random alloy. The insulator was melted and quenched between the faces by the learned potential PET-MAD, with every mass set to 25 u, under restraints that keep the channel whole, its back bonds free of anions, the anions apart and the film unpolarised. Then r²SCAN relaxed it for up to about eight steps at one k-point, with the channel's inner planes held, and lined up the two sides by the potentials at their atoms. The insulator's edges are medians over 6 cells of the glass alone, which PET-MAD quenched and r²SCAN relaxed. They are from PBE0 with 1/ε∞ of exact exchange, in one snapshot of PET-MAD's zero-point and 300 K vibrations. The channel's edges are HSE06's at r²SCAN's lattice, with the valence edge raised as spin–orbit coupling raises r²SCAN's. The code is our DFT code, but for the channel's lattice and spin–orbit shift and the glass's ε∞, which are VASP's.", "check_against_measurements": {"summary": "This method failed its check, against internal photoemission from one group on 12 channels and photoemission from seven groups on silicon. Between channels, a change in the insulator's conduction edge over the channel's valence edge was 0.68 eV off (root mean square), where 0.5 was allowed and predicting no change gives 0.70. A change of insulator was 0.69 eV off for electrons, against 0.64, and 0.87 for holes, against 0.92. Without silica, both were about twice as far off as predicting no change. Against internal photoemission, the conduction edges of insulators other than silica lay 0.5 eV too low on silicon, on average, and 0.5 eV too high on germanium. Barriers for holes were 0.7 eV too high on average, and Al₂O₃'s and HfO₂'s on silicon 0.9 to 2.3 eV too high. Nine of the alloy channels weren't compared, SiGe among them. The channel's gap, which the barrier for electrons subtracts, is unchecked, as are the density, the permittivity and the bonds.", "properties": {}}, "caveats": ["The potential feels no long-range field, and it sets where the ions near the interface end up, and so the interface's dipole. Melting eight pairs again in r²SCAN moved their mean barriers by up to 0.7 eV, and the standard errors leave that out.", "A stack has a gap if r²SCAN gives it over 0.3 eV at its one k-point. The others are averaged in, and the mean is unsound if they are the majority.", "By our own rule, a cell is partly crystallised if its cations' strongest Bragg peak is over half a perfect crystal's. Glassy ones have 0.15 to 0.4 of it, and some lie between.", "The hybrid's gaps of these glasses can miss those of real films by about 2 eV either way. Silica's is 9.9 eV against a measured 8.9 (Afanas'ev and Stesmans, 2000)."], "this_stack": {"electron_barrier_ev": 0.468, "hole_barrier_ev": 3.239, "r2scan_gap_at_one_k_point_ev": 1.629}, "mean_of_all_stacks": {"electron_barrier_ev": 0.723, "hole_barrier_ev": 2.984, "percent_with_a_gap": 100.0}, "partly_crystallised": false, "strongest_bragg_peak_of_the_cations": 0.288, "mean_atom_of_the_channel_faces": {"bonds_to_insulator_anions": 2.125, "bonds_to_insulator_cations": 0.0, "bonds_along_the_face": 0.0, "share_with_under_four_bonds": 0.0}, "largest_force_left_ev_angstrom": 0.246, "quench_ps": 13.8, "structure_from_learned_potential": {"lattice_angstrom": [[11.347, 0.0, 0.0], [0.0, 11.347, 0.0], [0.0, 0.0, 30.784]], "sites_fractional": [["Al", 0.0261, 0.0428, 0.4624], ["Ga", 0.2521, 0.2317, 0.4572], ["Al", 0.9456, 0.4633, 0.4643], ["Ga", 0.3138, 0.795, 0.4669], ["Al", 0.5451, 0.0011, 0.4664], ["Ga", 0.73, 0.2494, 0.4487], ["Al", 0.5436, 0.5016, 0.4848], ["Ga", 0.7392, 0.7123, 0.4568], ["As", 0.1242, 0.3819, 0.4214], ["As", 0.3877, 0.1142, 0.4147], ["As", 0.132, 0.8801, 0.4243], ["As", 0.3944, 0.6305, 0.4221], ["As", 0.6035, 0.3877, 0.414], ["As", 0.8762, 0.1256, 0.4119], ["As", 0.6374, 0.87, 0.4135], ["As", 0.8796, 0.611, 0.4115], ["Al", 0.0055, 0.2572, 0.3694], ["Ga", 0.2514, 0.9996, 0.3706], ["Al", 0.0069, 0.7534, 0.3719], ["Ga", 0.2552, 0.5128, 0.3743], ["Al", 0.4942, 0.2495, 0.3685], ["Ga", 0.7536, 0.9978, 0.3672], ["Al", 0.4995, 0.7508, 0.3698], ["Ga", 0.7439, 0.4957, 0.3676], ["As", 0.1246, 0.125, 0.3225], ["As", 0.3754, 0.375, 0.3225], ["As", 0.1246, 0.625, 0.3225], ["As", 0.3754, 0.875, 0.3225], ["As", 0.6246, 0.125, 0.3225], ["As", 0.8754, 0.375, 0.3225], ["As", 0.6246, 0.625, 0.3225], ["As", 0.8754, 0.875, 0.3225], ["Al", 0.0, 0.0, 0.2765], ["Ga", 0.25, 0.25, 0.2765], ["Al", 0.0, 0.5, 0.2765], ["Ga", 0.25, 0.75, 0.2765], ["Al", 0.5, 0.0, 0.2765], ["Ga", 0.75, 0.25, 0.2765], ["Al", 0.5, 0.5, 0.2765], ["Ga", 0.75, 0.75, 0.2765], ["As", 0.1246, 0.375, 0.2304], ["As", 0.3754, 0.125, 0.2304], ["As", 0.1246, 0.875, 0.2304], ["As", 0.3754, 0.625, 0.2304], ["As", 0.6246, 0.375, 0.2304], ["As", 0.8754, 0.125, 0.2304], ["As", 0.6246, 0.875, 0.2304], ["As", 0.8754, 0.625, 0.2304], ["Al", 0.0, 0.25, 0.1843], ["Ga", 0.25, 0.0, 0.1843], ["Al", 0.0, 0.75, 0.1843], ["Ga", 0.25, 0.5, 0.1843], ["Al", 0.5, 0.25, 0.1843], ["Ga", 0.75, 0.0, 0.1843], ["Al", 0.5, 0.75, 0.1843], ["Ga", 0.75, 0.5, 0.1843], ["As", 0.1246, 0.125, 0.1382], ["As", 0.3754, 0.375, 0.1382], ["As", 0.1246, 0.625, 0.1382], ["As", 0.3754, 0.875, 0.1382], ["As", 0.6246, 0.125, 0.1382], ["As", 0.8754, 0.375, 0.1382], ["As", 0.6246, 0.625, 0.1382], ["As", 0.8754, 0.875, 0.1382], ["Al", 0.0041, 0.9967, 0.0928], ["Ga", 0.2499, 0.2491, 0.0928], ["Al", 0.9962, 0.501, 0.0906], ["Ga", 0.2479, 0.7506, 0.091], ["Al", 0.4986, 0.9981, 0.091], ["Ga", 0.7525, 0.2493, 0.0913], ["Al", 0.5011, 0.4986, 0.0906], ["Ga", 0.7474, 0.7483, 0.091], ["As", 0.1189, 0.3662, 0.0453], ["As", 0.3741, 0.1256, 0.0464], ["As", 0.1194, 0.8707, 0.0437], ["As", 0.3704, 0.6246, 0.0449], ["As", 0.6273, 0.3693, 0.0446], ["As", 0.8836, 0.122, 0.0464], ["As", 0.6107, 0.8643, 0.0422], ["As", 0.8683, 0.623, 0.0443], ["Al", 0.0267, 0.219, 0.9966], ["Ga", 0.2376, 0.0102, 0.0019], ["Al", 0.9744, 0.7616, 0.997], ["Ga", 0.2615, 0.4727, 0.003], ["Al", 0.4829, 0.2631, 0.9993], ["Ga", 0.7693, 0.9747, 0.0089], ["Al", 0.503, 0.7198, 0.9912], ["Ga", 0.7239, 0.5164, 0.9971], ["O", 0.0665, 0.0832, 0.8735], ["O", 0.9322, 0.4328, 0.6519], ["O", 0.7804, 0.985, 0.8609], ["O", 0.4286, 0.7413, 0.9412], ["Zr", 0.546, 0.0678, 0.7016], ["Zr", 0.8757, 0.3687, 0.9093], ["Zr", 0.9131, 0.3588, 0.8037], ["Zr", 0.8025, 0.5423, 0.6427], ["O", 0.7189, 0.8082, 0.6719], ["O", 0.64, 0.2762, 0.6738], ["O", 0.1471, 0.4188, 0.7116], ["Zr", 0.4488, 0.5064, 0.9345], ["O", 0.5947, 0.2179, 0.5905], ["O", 0.1456, 0.344, 0.5422], ["O", 0.0129, 0.2422, 0.7634], ["O", 0.4304, 0.0679, 0.5519], ["Zr", 0.0315, 0.0685, 0.6521], ["Zr", 0.2362, 0.8062, 0.8051], ["O", 0.6679, 0.1417, 0.7423], ["O", 0.8532, 0.8494, 0.9816], ["O", 0.7455, 0.7172, 0.8973], ["O", 0.679, 0.8964, 0.7634], ["O", 0.684, 0.0566, 0.6562], ["O", 0.7838, 0.5826, 0.5769], ["O", 0.9497, 0.7856, 0.8341], ["Zr", 0.6834, 0.3205, 0.7371], ["O", 0.2695, 0.1738, 0.7679], ["O", 0.5383, 0.3845, 0.9083], ["O", 0.5935, 0.5251, 0.6561], ["O", 0.1371, 0.1254, 0.9759], ["Ta", 0.7285, 0.7424, 0.729], ["O", 0.2507, 0.5532, 0.5804], ["O", 0.738, 0.2543, 0.8977], ["O", 0.2112, 0.8061, 0.8769], ["O", 0.7995, 0.4818, 0.9475], ["O", 0.4856, 0.9066, 0.695], ["O", 0.3557, 0.529, 0.8751], ["O", 0.1242, 0.1494, 0.4849], ["O", 0.3333, 0.082, 0.8682], ["O", 0.9388, 0.0471, 0.5106], ["O", 0.7786, 0.6005, 0.7041], ["O", 0.8971, 0.7993, 0.7327], ["Zr", 0.1965, 0.1234, 0.9098], ["O", 0.0852, 0.1124, 0.5924], ["O", 0.337, 0.6382, 0.7845], ["O", 0.7439, 0.2702, 0.8012], ["O", 0.1355, 0.1978, 0.6905], ["Zr", 0.4569, 0.9, 0.5524], ["O", 0.9907, 0.3291, 0.8576], ["O", 0.9079, 0.1907, 0.6622], ["O", 0.9676, 0.2833, 0.952], ["O", 0.9308, 0.5333, 0.516], ["O", 0.4018, 0.5085, 0.5106], ["Zr", 0.9113, 0.6919, 0.5517], ["O", 0.784, 0.6593, 0.7857], ["O", 0.3641, 0.838, 0.6096], ["O", 0.8752, 0.2755, 0.5639], ["Zr", 0.9638, 0.6854, 0.7796], ["O", 0.8444, 0.7875, 0.4989], ["O", 0.4078, 0.1652, 0.6912], ["O", 0.7247, 0.3907, 0.6074], ["O", 0.0895, 0.9779, 0.7062], ["O", 0.7386, 0.0246, 0.9516], ["Zr", 0.6212, 0.1053, 0.913], ["O", 0.401, 0.388, 0.984], ["O", 0.2555, 0.5114, 0.9434], ["O", 0.3145, 0.7782, 0.53], ["Zr", 0.7796, 0.4268, 0.5409], ["Zr", 0.7612, 0.2065, 0.6177], ["Ta", 0.1986, 0.4532, 0.884], ["O", 0.8397, 0.3527, 0.4801], ["Ta", 0.2982, 0.4226, 0.5457], ["O", 0.8912, 0.0498, 0.7899], ["O", 0.9984, 0.5049, 0.7799], ["O", 0.5957, 0.8845, 0.5972], ["Zr", 0.7949, 0.9473, 0.5274], ["O", 0.6102, 0.3864, 0.5216], ["O", 0.0719, 0.7502, 0.5588], ["Zr", 0.9942, 0.332, 0.6988], ["O", 0.3881, 0.8685, 0.8307], ["O", 0.4942, 0.0295, 0.7736], ["O", 0.4241, 0.911, 0.4833], ["O", 0.1254, 0.6682, 0.8133], ["O", 0.9624, 0.883, 0.9043], ["O", 0.7873, 0.4552, 0.8494], ["O", 0.7873, 0.0538, 0.5835], ["O", 0.9305, 0.6761, 0.6347], ["O", 0.0935, 0.6806, 0.7291], ["Zr", 0.6955, 0.6394, 0.8424], ["Zr", 0.9651, 0.968, 0.8419], ["O", 0.5691, 0.5146, 0.84], ["O", 0.3411, 0.4375, 0.749], ["Zr", 0.2924, 0.2913, 0.7107], ["Zr", 0.333, 0.8212, 0.6787], ["Zr", 0.0339, 0.2038, 0.5426], ["O", 0.2208, 0.4418, 0.8211], ["O", 0.5798, 0.7528, 0.8231], ["Zr", 0.497, 0.8419, 0.775], ["O", 0.4067, 0.3464, 0.582], ["Zr", 0.1814, 0.5388, 0.7619], ["Zr", 0.5033, 0.2199, 0.5329], ["O", 0.355, 0.655, 0.684], ["O", 0.2874, 0.9792, 0.9438], ["Zr", 0.2287, 0.7286, 0.5838], ["O", 0.059, 0.5397, 0.8891], ["O", 0.8218, 0.8361, 0.578], ["O", 0.3502, 0.2824, 0.5039], ["O", 0.5624, 0.6984, 0.7351], ["Zr", 0.6336, 0.3413, 0.8526], ["O", 0.8444, 0.3744, 0.7325], ["O", 0.5455, 0.9451, 0.9049], ["O", 0.658, 0.6042, 0.4903], ["O", 0.2188, 0.2976, 0.9019], ["Zr", 0.3849, 0.8779, 0.9011], ["Zr", 0.007, 0.7827, 0.6769], ["Zr", 0.4103, 0.4877, 0.8114], ["O", 0.5814, 0.5913, 0.9746], ["Zr", 0.477, 0.5426, 0.7062], ["Zr", 0.5416, 0.3674, 0.6287], ["O", 0.5234, 0.1732, 0.9569], ["Zr", 0.7929, 0.875, 0.9161], ["O", 0.6096, 0.1512, 0.4827], ["O", 0.0507, 0.7091, 0.9532], ["O", 0.5693, 0.4459, 0.753], ["Zr", 0.4103, 0.1402, 0.8152], ["Zr", 0.716, 0.0553, 0.7986], ["O", 0.6243, 0.9395, 0.5142], ["O", 0.5872, 0.1392, 0.8449], ["Ta", 0.7341, 0.9166, 0.6256], ["O", 0.3172, 0.8474, 0.747], ["O", 0.9205, 0.93, 0.6486], ["O", 0.407, 0.3947, 0.6721], ["O", 0.4589, 0.311, 0.8196], ["O", 0.1666, 0.7995, 0.6475], ["Zr", 0.1072, 0.0919, 0.7562], ["O", 0.1195, 0.9508, 0.799], ["Zr", 0.0602, 0.725, 0.8905]]}, "structure_after_r2scan": {"lattice_angstrom": [[11.347, 0.0, 0.0], [0.0, 11.347, 0.0], [0.0, 0.0, 30.784]], "sites_fractional": [["Al", 0.0242, 0.0426, 0.4625], ["Ga", 0.253, 0.2311, 0.4584], ["Al", 0.9465, 0.466, 0.4637], ["Ga", 0.3144, 0.7968, 0.4692], ["Al", 0.5427, 0.0004, 0.4689], ["Ga", 0.7304, 0.2475, 0.4496], ["Al", 0.5397, 0.498, 0.4815], ["Ga", 0.7393, 0.7107, 0.4577], ["As", 0.1255, 0.3816, 0.4221], ["As", 0.3878, 0.1136, 0.4157], ["As", 0.1326, 0.879, 0.4252], ["As", 0.3952, 0.6335, 0.4232], ["As", 0.6049, 0.3836, 0.4132], ["As", 0.8755, 0.1247, 0.412], ["As", 0.6361, 0.8692, 0.4155], ["As", 0.8793, 0.6129, 0.4113], ["Al", 0.0055, 0.2573, 0.3697], ["Ga", 0.2513, 0.9986, 0.3712], ["Al", 0.0072, 0.754, 0.3719], ["Ga", 0.2563, 0.5124, 0.3745], ["Al", 0.4936, 0.2473, 0.3682], ["Ga", 0.7519, 0.9961, 0.3676], ["Al", 0.5002, 0.7519, 0.3699], ["Ga", 0.7443, 0.4956, 0.3675], ["As", 0.1246, 0.125, 0.3225], ["As", 0.3754, 0.375, 0.3225], ["As", 0.1246, 0.625, 0.3225], ["As", 0.3754, 0.875, 0.3225], ["As", 0.6246, 0.125, 0.3225], ["As", 0.8754, 0.375, 0.3225], ["As", 0.6246, 0.625, 0.3225], ["As", 0.8754, 0.875, 0.3225], ["Al", 0.0, 0.0, 0.2765], ["Ga", 0.25, 0.25, 0.2765], ["Al", 0.0, 0.5, 0.2765], ["Ga", 0.25, 0.75, 0.2765], ["Al", 0.5, 0.0, 0.2765], ["Ga", 0.75, 0.25, 0.2765], ["Al", 0.5, 0.5, 0.2765], ["Ga", 0.75, 0.75, 0.2765], ["As", 0.1246, 0.375, 0.2304], ["As", 0.3754, 0.125, 0.2304], ["As", 0.1246, 0.875, 0.2304], ["As", 0.3754, 0.625, 0.2304], ["As", 0.6246, 0.375, 0.2304], ["As", 0.8754, 0.125, 0.2304], ["As", 0.6246, 0.875, 0.2304], ["As", 0.8754, 0.625, 0.2304], ["Al", 0.0, 0.25, 0.1843], ["Ga", 0.25, 0.0, 0.1843], ["Al", 0.0, 0.75, 0.1843], ["Ga", 0.25, 0.5, 0.1843], ["Al", 0.5, 0.25, 0.1843], ["Ga", 0.75, 0.0, 0.1843], ["Al", 0.5, 0.75, 0.1843], ["Ga", 0.75, 0.5, 0.1843], ["As", 0.1246, 0.125, 0.1382], ["As", 0.3754, 0.375, 0.1382], ["As", 0.1246, 0.625, 0.1382], ["As", 0.3754, 0.875, 0.1382], ["As", 0.6246, 0.125, 0.1382], ["As", 0.8754, 0.375, 0.1382], ["As", 0.6246, 0.625, 0.1382], ["As", 0.8754, 0.875, 0.1382], ["Al", 0.0015, 0.0008, 0.0925], ["Ga", 0.246, 0.2523, 0.0939], ["Al", 0.9941, 0.5026, 0.09], ["Ga", 0.2466, 0.7514, 0.0905], ["Al", 0.5001, 0.9947, 0.0909], ["Ga", 0.7527, 0.2501, 0.0917], ["Al", 0.4991, 0.5003, 0.0907], ["Ga", 0.744, 0.7512, 0.0907], ["As", 0.1188, 0.3688, 0.0447], ["As", 0.367, 0.122, 0.0501], ["As", 0.1166, 0.8751, 0.0435], ["As", 0.3671, 0.6208, 0.0429], ["As", 0.625, 0.3705, 0.0448], ["As", 0.8822, 0.1266, 0.0446], ["As", 0.609, 0.862, 0.0394], ["As", 0.8596, 0.6219, 0.0429], ["Al", 0.0279, 0.2246, 0.9954], ["Ga", 0.237, 0.015, 0.0012], ["Al", 0.9619, 0.7702, 0.9998], ["Ga", 0.2611, 0.4687, 0.9992], ["Al", 0.4793, 0.2533, 0.0053], ["Ga", 0.7642, 0.9827, 0.0064], ["Al", 0.4978, 0.7073, 0.9879], ["Ga", 0.7153, 0.5126, 0.994], ["O", 0.0613, 0.0921, 0.8774], ["O", 0.9207, 0.4283, 0.6495], ["O", 0.7841, 0.9836, 0.8558], ["O", 0.4337, 0.7671, 0.9419], ["Zr", 0.5393, 0.0552, 0.7032], ["Zr", 0.8834, 0.3765, 0.9075], ["Zr", 0.9348, 0.3696, 0.8007], ["Zr", 0.7954, 0.5472, 0.6397], ["O", 0.7401, 0.8197, 0.6732], ["O", 0.6705, 0.2931, 0.6723], ["O", 0.1565, 0.4278, 0.7059], ["Zr", 0.4497, 0.4624, 0.9286], ["O", 0.6008, 0.2209, 0.593], ["O", 0.1473, 0.3447, 0.5418], ["O", 0.0317, 0.2508, 0.7623], ["O", 0.4294, 0.0689, 0.5558], ["Zr", 0.0482, 0.0658, 0.6503], ["Zr", 0.2221, 0.8376, 0.8131], ["O", 0.642, 0.1518, 0.7454], ["O", 0.8438, 0.8539, 0.9783], ["O", 0.7475, 0.7224, 0.8933], ["O", 0.6808, 0.9061, 0.7586], ["O", 0.6804, 0.059, 0.6605], ["O", 0.7721, 0.5906, 0.5741], ["O", 0.0147, 0.8062, 0.8282], ["Zr", 0.6928, 0.3229, 0.7364], ["O", 0.2892, 0.1858, 0.7632], ["O", 0.5374, 0.3276, 0.9041], ["O", 0.6066, 0.532, 0.6583], ["O", 0.1394, 0.1322, 0.9743], ["Ta", 0.7447, 0.7572, 0.7319], ["O", 0.255, 0.5503, 0.581], ["O", 0.756, 0.2559, 0.8943], ["O", 0.2151, 0.8269, 0.8826], ["O", 0.7927, 0.4818, 0.9438], ["O", 0.4587, 0.8989, 0.6979], ["O", 0.3609, 0.5126, 0.8729], ["O", 0.1233, 0.149, 0.4843], ["O", 0.34, 0.0793, 0.8654], ["O", 0.9365, 0.0502, 0.5105], ["O", 0.8245, 0.6303, 0.7], ["O", 0.9132, 0.819, 0.7355], ["Zr", 0.2028, 0.1294, 0.909], ["O", 0.0903, 0.1133, 0.5907], ["O", 0.4014, 0.6308, 0.7742], ["O", 0.7625, 0.2667, 0.7993], ["O", 0.1458, 0.207, 0.6877], ["Zr", 0.4522, 0.9009, 0.5563], ["O", 0.0252, 0.3657, 0.8581], ["O", 0.9223, 0.1891, 0.6617], ["O", 0.9764, 0.2971, 0.9506], ["O", 0.9264, 0.5382, 0.5148], ["O", 0.3989, 0.5057, 0.5085], ["Zr", 0.9097, 0.6953, 0.5517], ["O", 0.8041, 0.6736, 0.7872], ["O", 0.3485, 0.8386, 0.6142], ["O", 0.8773, 0.2799, 0.563], ["Zr", 0.9865, 0.6914, 0.7759], ["O", 0.8376, 0.7926, 0.4992], ["O", 0.4262, 0.1767, 0.6866], ["O", 0.7215, 0.3992, 0.6021], ["O", 0.1415, 0.9826, 0.701], ["O", 0.7476, 0.0442, 0.949], ["Zr", 0.6205, 0.1288, 0.9155], ["O", 0.3954, 0.3684, 0.9819], ["O", 0.2573, 0.4976, 0.939], ["O", 0.3187, 0.7758, 0.5324], ["Zr", 0.7695, 0.4393, 0.5366], ["Zr", 0.7747, 0.2203, 0.6169], ["Ta", 0.1911, 0.4518, 0.8761], ["O", 0.8396, 0.3554, 0.4787], ["Ta", 0.3014, 0.421, 0.5459], ["O", 0.8951, 0.0557, 0.7877], ["O", 0.0109, 0.5131, 0.7776], ["O", 0.592, 0.886, 0.6016], ["Zr", 0.7915, 0.9518, 0.528], ["O", 0.6046, 0.3828, 0.5186], ["O", 0.0742, 0.7478, 0.554], ["Zr", 0.0009, 0.3381, 0.6954], ["O", 0.3925, 0.8527, 0.8328], ["O", 0.4808, 0.0141, 0.7737], ["O", 0.4186, 0.917, 0.4863], ["O", 0.1671, 0.6774, 0.7962], ["O", 0.9479, 0.8832, 0.9006], ["O", 0.8019, 0.455, 0.8448], ["O", 0.7855, 0.0599, 0.5853], ["O", 0.9281, 0.6696, 0.6232], ["O", 0.0856, 0.6762, 0.719], ["Zr", 0.7021, 0.6349, 0.8412], ["Zr", 0.9686, 0.9808, 0.8415], ["O", 0.5761, 0.5063, 0.8472], ["O", 0.3548, 0.4356, 0.7457], ["Zr", 0.3039, 0.3007, 0.7052], ["Zr", 0.2944, 0.8281, 0.6842], ["Zr", 0.0343, 0.2065, 0.5418], ["O", 0.233, 0.4554, 0.8147], ["O", 0.5904, 0.7446, 0.8175], ["Zr", 0.4841, 0.8221, 0.7729], ["O", 0.4147, 0.35, 0.5822], ["Zr", 0.2128, 0.5629, 0.7472], ["Zr", 0.5054, 0.2188, 0.5356], ["O", 0.327, 0.6534, 0.6954], ["O", 0.2983, 0.994, 0.9439], ["Zr", 0.2238, 0.7252, 0.5846], ["O", 0.0774, 0.5733, 0.883], ["O", 0.8212, 0.844, 0.5785], ["O", 0.3521, 0.2772, 0.5055], ["O", 0.5842, 0.7023, 0.7288], ["Zr", 0.6476, 0.3355, 0.8478], ["O", 0.8575, 0.3782, 0.7337], ["O", 0.5678, 0.9561, 0.9038], ["O", 0.6648, 0.5901, 0.4897], ["O", 0.2332, 0.2968, 0.8947], ["Zr", 0.3992, 0.8941, 0.9012], ["Zr", 0.9818, 0.7686, 0.6725], ["Zr", 0.4201, 0.4824, 0.8099], ["O", 0.565, 0.5737, 0.9669], ["Zr", 0.4822, 0.5538, 0.7096], ["Zr", 0.5502, 0.3706, 0.6298], ["O", 0.5307, 0.1579, 0.9665], ["Zr", 0.7745, 0.8863, 0.9136], ["O", 0.6105, 0.1478, 0.4848], ["O", 0.0523, 0.7171, 0.9596], ["O", 0.5865, 0.4553, 0.7521], ["Zr", 0.4236, 0.14, 0.8131], ["Zr", 0.7239, 0.0602, 0.7966], ["O", 0.6192, 0.9375, 0.5174], ["O", 0.5962, 0.141, 0.8429], ["Ta", 0.7331, 0.9268, 0.6263], ["O", 0.3009, 0.8417, 0.7532], ["O", 0.932, 0.9346, 0.6491], ["O", 0.4134, 0.4116, 0.6694], ["O", 0.4802, 0.3107, 0.8119], ["O", 0.1455, 0.7871, 0.6452], ["Zr", 0.1332, 0.1065, 0.7517], ["O", 0.1342, 0.9925, 0.8013], ["Zr", 0.0671, 0.7451, 0.899]]}, "definitions": "The barrier for holes is the channel's valence edge less the insulator's, and that for electrons is the insulator's conduction edge less the channel's. By our own rule, the glass's valence edge passes over one filled level for every 20 anions, which in oxides usually puts it 0.2 to 0.7 eV under the highest, and with nitrogen can put it further. Its conduction edge passes over up to as many empty levels that are spread over fewer than ten atoms.", "run_times": ["r²SCAN and HSE06 on the channel's crystal in our DFT code (8 atoms): 41 s on 16 vCPUs (AMD EPYC).", "melt, quench and vibrations of the glass with PET-MAD, 6 runs (107 atoms): 2,308 to 2,404 s each on 4 vCPUs (AMD EPYC).", "r²SCAN relaxation of the glass in our DFT code, 6 runs (107 atoms): 113 to 614 s each on 16 vCPUs (AMD EPYC, Intel Xeon).", "levels of the glass in our DFT code, once with HSE06 and twice with dielectric-dependent PBE0, 6 runs (107 atoms): 336 to 632 s each on 16 vCPUs (AMD EPYC, Intel Xeon).", "melt and quench of the insulator on the channel with PET-MAD, 10 runs (225 atoms): 626 to 1,430 s each on 16 vCPUs (AMD EPYC, Intel Xeon).", "r²SCAN relaxation of the stack in our DFT code, 10 runs (225 atoms): 174 to 459 s each on 16 vCPUs (AMD EPYC, Intel Xeon)."]}